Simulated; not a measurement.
{"formula": "Ba3SrSb2O9", "space_group": "P-1", "property": "dielectric response", "method": {"name": "r²SCAN perturbation theory, at 0 K", "program": "dft", "known_error": "In our tests against measurements, in r²SCAN, electronic permittivities of main-group and closed-shell compounds were typically 4% too high (65 crystals), and static ones from 20 to 40 were 16% off (20, mostly measured at room temperature)."}, "notes": ["The indices and the reflectance, at normal incidence, hold well below the gap and above the vibrations, and the polarisability is by Clausius and Mossotti's relation. A single permittivity is a mean over directions, and the single index and the reflectance follow from the mean electronic permittivity. The principal indices are listed lowest first, and the birefringence is their spread.", "Tensors have x along a and y in the plane of a and b, and a Born tensor is that of the atom at its site's listed position, with a row for each direction of the field. An element's sites are numbered in the structure's order.", "The listed frequencies are harmonic, at Γ and transverse, with each degenerate set given once. Stability away from Γ wasn't calculated.", "The values leave out spin–orbit coupling.", "The remaining notes are on the crystal's structure and ground state.", "The gap in r²SCAN is typically 20 to 30% too narrow, by our tests."], "values": {"static_permittivity": 20.5, "electronic_permittivity": 3.55, "ionic_permittivity": 16.9, "refractive_index": 1.88, "principal_refractive_indices": [1.875, 1.881, 1.897], "birefringence": 0.022, "reflectance_below_the_gap": 0.094, "electronic_polarisability_Å3_per_formula_unit": 27.0, "static_permittivity_tensor": [[19.6, -1.2, -4.5], [-1.2, 16.9, 0.6], [-4.5, 0.6, 24.8]], "electronic_permittivity_tensor": [[3.54, -0.01, 0], [-0.01, 3.53, 0.03], [0, 0.03, 3.59]], "born_charges_e": [{"site": "Ba1", "mean": 2.64, "tensor": [[2.75, -0.07, 0.17], [0, 2.79, 0.24], [0.1, 0.18, 2.37]]}, {"site": "Ba2", "mean": 2.74, "tensor": [[2.73, 0.07, 0.02], [0.15, 2.91, 0.07], [-0.01, 0.03, 2.58]]}, {"site": "Ba3", "mean": 2.75, "tensor": [[2.94, -0.12, -0.08], [-0.06, 2.71, 0.09], [-0.13, 0.07, 2.6]]}, {"site": "Sr1", "mean": 2.74, "tensor": [[2.64, 0.13, -0.03], [-0.09, 2.75, -0.07], [0.08, 0.1, 2.83]]}, {"site": "Sr2", "mean": 2.74, "tensor": [[2.7, 0.11, -0.15], [-0.08, 2.63, -0.04], [0.03, 0.1, 2.89]]}, {"site": "Sb1", "mean": 4.11, "tensor": [[3.82, 0.01, -0.03], [-0.09, 3.9, -0.08], [0.02, -0.07, 4.6]]}, {"site": "Sb2", "mean": 4.13, "tensor": [[3.9, 0.04, -0.09], [-0.07, 3.82, -0.11], [0.04, -0.05, 4.67]]}, {"site": "O1", "mean": -2.06, "tensor": [[-2.13, -0.12, -0.1], [-0.09, -1.7, -0.06], [-0.14, -0.08, -2.35]]}, {"site": "O2", "mean": -2.17, "tensor": [[-2.04, -0.14, 0.15], [-0.12, -2.48, 0.34], [0.15, 0.37, -1.98]]}, {"site": "O3", "mean": -2.15, "tensor": [[-2.31, 0.35, 0.31], [0.37, -2.07, -0.21], [0.36, -0.22, -2.09]]}, {"site": "O4", "mean": -2.14, "tensor": [[-1.83, -0.09, -0.02], [-0.08, -2.35, -0.46], [-0.03, -0.52, -2.26]]}, {"site": "O5", "mean": -2.15, "tensor": [[-2.12, 0.2, -0.33], [0.24, -2.31, 0.31], [-0.37, 0.33, -2.03]]}, {"site": "O6", "mean": -2.18, "tensor": [[-2.51, -0.27, 0.31], [-0.24, -1.97, 0.05], [0.32, 0.06, -2.05]]}, {"site": "O7", "mean": -2.13, "tensor": [[-2.27, -0.11, -0.42], [-0.08, -1.85, -0.22], [-0.45, -0.25, -2.27]]}, {"site": "O8", "mean": -2.08, "tensor": [[-1.89, 0.25, 0.04], [0.27, -2.01, 0.18], [-0.02, 0.14, -2.33]]}, {"site": "O9", "mean": -2.04, "tensor": [[-1.72, -0.15, 0.17], [-0.13, -2.1, -0.1], [0.11, -0.09, -2.31]]}], "infrared_active_frequencies_cm-1": [26, 42, 60, 69, 78, 84, 92, 100, 112, 120, 124, 139, 154, 165, 170, 174, 175, 189, 191, 194, 213, 225, 230, 244, 279, 286, 290, 304, 314, 319, 379, 387, 396, 406, 434, 459, 475, 501, 587, 641, 650, 655, 663, 705, 739], "permittivity_that_each_adds": [2.0, 0.38, 1.51, 3.15, 0.94, 0.14, 0.99, 0.45, 1.14, 0.81, 0.84, 0.04, 0.12, 0.13, 0.21, 0.07, 0.12, 0.35, 0.08, 0.44, 0.15, 0.0, 0.01, 0.0, 0.03, 0.17, 0.03, 0.48, 0.43, 0.19, 0.37, 0.31, 0.01, 0.01, 0.01, 0.06, 0.08, 0.22, 0.0, 0.1, 0.09, 0.07, 0.07, 0.06, 0.0], "other_optical_frequencies_cm-1": [37, 52, 52, 55, 71, 74, 80, 83, 95, 102, 110, 120, 124, 140, 159, 164, 171, 207, 216, 223, 248, 275, 299, 302, 321, 326, 366, 380, 390, 395, 408, 434, 461, 477, 565, 587, 647, 656, 658, 667, 741, 747], "highest_polar_longitudinal_frequency_cm-1": 742}, "structure": {"cell": {"a": 6.114, "b": 6.118, "c": 15.173, "alpha": 90.17, "beta": 91.99, "gamma": 119.79}, "sites": [["Ba", "2i", 0.0115, 1.005, 0.2498], ["Ba", "2i", 0.3087, 0.6465, 0.9067], ["Ba", "2i", 0.3567, 0.6781, 0.5976], ["Sr", "1a", 0, 0, 0], ["Sr", "1b", 0, 0, 0.5], ["Sb", "2i", 0.3087, 0.6493, 0.344], ["Sb", "2i", 0.3591, 0.6874, 0.1562], ["O", "2i", 0.0542, 0.5641, 0.2346], ["O", "2i", 0.0815, 0.327, 0.3939], ["O", "2i", 0.1761, 0.8421, 0.3981], ["O", "2i", 0.1774, 0.3999, 0.0767], ["O", "2i", 0.2756, 0.908, 0.0906], ["O", "2i", 0.3131, 0.1996, 0.891], ["O", "2i", 0.4151, 0.2602, 0.5713], ["O", "2i", 0.4378, 0.486, 0.2544], ["O", "2i", 0.5151, 0.9468, 0.2612]], "relaxed_in": "r²SCAN", "starting_structure": "a measured one from the Crystallography Open Database"}, "ground_state": {"method": "r²SCAN", "program": "dft", "energy_above_hull_meV_per_atom": 0, "magnetic_order": "none"}, "notes_on_the_results": {"notes": ["Of the 16.9 that the ions add to the mean permittivity, 3.15 comes from the vibration at 69 cm⁻¹ (kinetic energy 66% Ba, 17% O and 15% Sb), 2.00 from that at 26 cm⁻¹ (35% O, 33% Ba, 20% Sb and 12% Sr) and 1.51 from that at 60 cm⁻¹ (83% Ba). The polar vibrations' mean frequency, weighted by what each adds and taken over inverse squares, is 59 cm⁻¹.", "The lowest optical vibration's kinetic energy is 35% O, 33% Ba, 20% Sb and 12% Sr, and the highest one's 95% O.", "The structure's symmetry forbids piezoelectricity."]}, "run_times": {"this_property": ["r²SCAN DFPT Γ-point phonons, permittivity and Born charges with their ground state (30 atoms, 24 k-points, further k-points of its own for the field's response): 2.7 min on 16 vCPUs (AMD EPYC)."]}}